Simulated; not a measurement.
{"formula": "NiSnOS", "space_group": "P-1", "property": "orbital make-up of the electronic states", "method": {"name": "r²SCAN, with Löwdin's projections of the states", "program": "our DFT code", "known_error": "In our tests on 61 crystals, our DFT code and VASP agreed within 0.05 eV on a centre and 1 point on a share nine times in ten, but another choice of orbitals often changes a share by 10 to 60% of itself, and typically moves a centre by 0.1 eV, or by 0.3 for an early metal's d and 0.7 for a metal's p."}, "notes": ["Our DFT code projects the states on free atoms' orbitals, made orthogonal by Löwdin's method, and our own script averages over energy, so counts and shares are approximate.", "A shell's centre is the mean energy of the middle 80% of its filled states, over all its element's atoms, and its marks are the means around their 10% and 90% points. Its count includes its share of the bonds, so a formally empty shell has one too.", "What a shell has below the lowest energy that is counted, as in the 2s bands of N, O and F, is left out, so its count can be short.", "Energies are from the valence-band top, and states are counted down to −12 eV, or −17 for Sn 5s. A shell may have gaps between its marks, so its centre is a mean and needn't be a level. Weight in a distant band can pull a mark far out, and the centre too.", "The shares of the highest filled and the lowest empty state are means over any states that are degenerate with them. Those within 0.3 eV can differ, since a flatter band nearby can outweigh that state.", "The rest of the states lies in shells that aren't named, such as most elements' outer s, or in no orbital, as between the atoms. Most metals' empty p shells aren't projected on, so their neighbours' counts and shares take in part of that weight.", "These states are calculated without spin–orbit coupling, which would split Sn 5p.", "The remaining notes are on the crystal's structure and ground state.", "r²SCAN can choose the wrong magnetic order, or give one to a crystal that really has none."], "caution": "The crystal's structure or ground state is in some doubt; see the notes after the results.", "values": {"filled_shells": {"Ni 3d": {"electrons_per_atom": 8.5, "centre_eV": -2.48, "lower_mark_eV": -4.8, "upper_mark_eV": -1.1}, "Sn 5s": {"electrons_per_atom": 1.5, "centre_eV": -5.34, "lower_mark_eV": -8.0, "upper_mark_eV": -0.8}, "Sn 5p": {"electrons_per_atom": 1.4, "centre_eV": -3.47, "lower_mark_eV": -5.9, "upper_mark_eV": -0.7}, "O 2p": {"electrons_per_atom": 5.0, "centre_eV": -3.93, "lower_mark_eV": -6.8, "upper_mark_eV": -1.5}, "S 3p": {"electrons_per_atom": 4.8, "centre_eV": -3.52, "lower_mark_eV": -6.2, "upper_mark_eV": -0.9}}, "shares_within_0.3_eV_of_the_valence_band_top_percent": {"S 3p": 30, "Ni 3d": 19, "Sn 5s": 18, "O 2p": 16, "Sn 5p": 13, "the rest": 5}, "shares_within_0.3_eV_of_the_conduction_band_bottom_percent": {"Ni 3d": 65, "S 3p": 8, "Sn 5p": 7, "O 2p": 5, "Sn 5s": 2, "the rest": 12}, "shares_of_the_highest_filled_state_percent": {"S 3p": 30, "Ni 3d": 21, "Sn 5s": 18, "O 2p": 14, "Sn 5p": 13, "the rest": 3}, "shares_of_the_lowest_empty_state_percent": {"Ni 3d": 64, "Sn 5p": 9, "S 3p": 9, "O 2p": 3, "Sn 5s": 1, "the rest": 14}}, "structure": {"cell": {"a": 4.623, "b": 4.908, "c": 6.314, "alpha": 69.44, "beta": 89.71, "gamma": 89.98}, "sites": [["Ni", "2i", 0.2494, 0.2666, 0.4625], ["Sn", "2i", 0.2879, 0.7869, 0.906], ["O", "2i", 0.2678, 0.3668, 0.1297], ["S", "2i", 0.2471, 0.7318, 0.504]], "relaxed_in": "r²SCAN", "starting_structure": "a calculated one from the Open Quantum Materials Database"}, "ground_state": {"method": "r²SCAN", "program": "our DFT code", "energy_above_hull_meV_per_atom": 247, "magnetic_order": "antiferromagnetic"}, "notes_on_the_results": {"notes": ["The remaining notes are on the crystal's structure and ground state.", "The crystal's relaxation began in space group P4/nmm with 8 atoms in the primitive cell, and didn't keep that symmetry.", "Without a U, the gap in r²SCAN of a compound with moments on an open d shell can be several times too narrow."]}, "run_times": {"this_property": ["Our DFT code, r²SCAN single point with density of states (16 atoms, 5×5×5 k-mesh, 810-point k-mesh for the density of states, spin-polarised): 2.3 min on 16 vCPUs (Intel Xeon)."]}}